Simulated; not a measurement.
{"material": "amorphous SiO₂/largely crystalline HfO₂ with an oxide layer of 75% Ta and 25% Mo", "family": "dipole layers between amorphous silica and largely crystalline hafnia", "design": {"dopant": "Mo", "codopant": "Ta", "share": 75}, "added_cations_1e14_per_cm2": {"Mo": 1.81, "Ta": 5.44}, "method": "Learned potentials made this structure. NEP89 quenched the two films, and PET-MAD relaxed them, and then, with every mass set to 25 u, melted the middle of the stack at 5000 K, held it at 3200 K for 4.5 ps, cooled it to 1400 K in 9 ps and then to 100 K, and relaxed it. r²SCAN at 500 eV (PAW, Γ point, dipole correction) then relaxed it for up to 12 steps, towards 0.12 eV/Å. Atoms tagged 0 stayed where the potentials put them, and those tagged 2 moved as one body. The undoped stacks' and crystalline oxides' values were calculated beforehand in the DFT code, with the same PAW files. A threshold shift is the vacuum step of a blank, which is the same stack with a layer of HfO₂, less this stack's.", "check_against_measurements": "This method missed its check: for six elements, differences between mean shifts were 0.32 V off, where 0.25 was allowed and predicting no change gives 0.44. That supports a large change's direction, and not its size. The other quantities are unchecked. No measured shift was compared for Mo.", "limits": "There is no silicon channel, gate metal or fixed charge, and the layer was put at the interface by hand. The potentials have no explicit long-range electrostatics. PET-MAD's energies favour large dipoles more than r²SCAN's do, so it probably exaggerates differences between layers. The slab's free faces can set its gap. The melt's height is fixed by an assumed volume for each oxide, which the added thickness mostly repeats.", "note": "This is one small glass. Its step scatters from glass to glass by 0.6 to 1.2 V, depending on the layer, so only the mean of many is a prediction. A state's shares are as the DFT code divides it among the atoms, and another division would give other shares.", "zero_of_the_shifts": "The blank only adds HfO₂ to HfO₂, which should shift nothing, yet its vacuum step lies 0.26 ± 0.05 V from that of the stack with no layer, for an unknown cause. So the zero of these shifts is unsure by about that much, and those from the blank were mostly more negative than the measured ones.", "threshold_shift_of_all_cells_V": {"mean": -0.332, "standard_error": 0.071, "cells": 123, "mean_from_the_stack_with_no_layer": -0.061}, "r2SCAN": {"vacuum_step_hafnia_less_silica_eV": -1.1, "slab_gap_eV": 2.609, "highest_filled_state_shares": {"O": 0.95, "Si": 0.0, "Hf": 0.04, "Ta": 0.0, "Mo": 0.0}, "lowest_empty_state_shares": {"O": 0.38, "Si": 0.01, "Hf": 0.0, "Ta": 0.05, "Mo": 0.56}, "threshold_shift_V": 0.073, "largest_force_left_eV_per_angstrom": 0.089, "dopants": {"Mo": {"effective_coordination_number": 4.13, "oxygen_bond_angstrom": 1.804, "share_of_its_oxygens_on_Si": 0.22, "share_of_its_oxygens_on_Hf": 0.33}, "Ta": {"effective_coordination_number": 4.71, "oxygen_bond_angstrom": 1.918, "share_of_its_oxygens_on_Si": 0.23, "share_of_its_oxygens_on_Hf": 0.58}}, "Si_O_Si_bridges": 44, "oxygens_on_one_Si": 8, "O_O_bonds": 0}, "structure_from_the_learned_potentials": {"cell_angstrom": [10.5, 10.5, 30.0], "elements": "O Si O Si O O O O O O Si O Si O O O O Si O Si O O O Si O O Si O O O O Si Si Si O O Si O Si O O O O O O O Si Si Si O Si O Si Si O Si O O O O Si O Si Si O O O O O O Si O O Hf O O O O O O O Hf O O Hf O O Hf Hf Hf Hf O O O O O Hf O O O O O Hf O Hf Hf Hf O Hf O Hf Hf O O O Hf O Hf Hf O O O O Hf O O O O O O Hf O O Hf O O Hf O O Hf Hf O O O O O Ta O O O O Ta O O Ta O O O O O O Mo O O O Ta O O O Ta Mo O Ta", "tags": "10001100010110110101101110011001111100011100111000100111100001000000010011211212221112221112221121211221212112211211211221221222211222112112221111111111111111111111111111111", "positions_angstrom": [[4.872, 1.172, 15.717], [8.499, 0.38, 6.462], [6.005, 5.307, 8.054], [9.253, 5.872, 6.997], [6.909, 3.329, 14.535], [7.214, 3.697, 9.594], [2.183, 1.842, 8.243], [8.112, 10.235, 7.905], [0.698, 2.908, 6.322], [6.001, 8.984, 9.347], [9.8, 2.844, 7.17], [0.281, 5.984, 10.142], [0.974, 1.943, 9.354], [5.594, 0.103, 7.436], [3.961, 4.987, 12.382], [8.756, 0.135, 10.797], [1.512, 9.627, 7.911], [8.251, 7.159, 12.658], [10.091, 1.973, 8.506], [9.665, 7.151, 9.836], [4.636, 4.195, 10.058], [7.318, 10.379, 5.45], [6.58, 0.948, 9.834], [5.051, 5.275, 11.232], [9.285, 8.121, 13.445], [7.854, 5.862, 6.165], [1.434, 7.113, 6.148], [0.061, 10.115, 12.508], [3.188, 8.401, 9.757], [1.994, 0.681, 5.882], [9.397, 4.352, 7.536], [10.27, 9.336, 13.9], [10.27, 10.092, 10.912], [2.564, 5.282, 13.138], [1.245, 4.777, 12.331], [6.701, 0.169, 12.488], [5.011, 2.874, 6.247], [5.503, 6.865, 5.947], [4.252, 7.87, 5.955], [8.552, 7.027, 11.054], [1.326, 10.279, 17.026], [0.855, 0.638, 10.299], [9.069, 6.907, 8.26], [4.816, 9.271, 5.239], [10.321, 8.641, 10.117], [5.06, 6.744, 10.574], [7.696, 3.856, 11.126], [2.5, 8.381, 8.303], [2.096, 2.129, 6.638], [8.59, 2.023, 6.44], [4.779, 8.332, 10.256], [5.71, 4.23, 5.666], [5.738, 3.947, 8.931], [0.33, 4.58, 10.981], [9.26, 4.259, 11.28], [7.413, 0.91, 11.235], [1.036, 3.34, 10.194], [1.685, 7.072, 7.767], [0.053, 6.23, 6.029], [9.991, 10.393, 6.156], [1.025, 9.971, 6.381], [6.554, 4.863, 11.758], [6.66, 10.376, 8.618], [6.28, 5.552, 6.453], [3.852, 8.416, 7.422], [5.303, 1.534, 5.365], [3.381, 3.003, 6.213], [5.571, 2.79, 7.792], [1.128, 8.597, 5.553], [9.686, 10.137, 15.21], [5.718, 0.02, 5.813], [2.946, 6.941, 5.462], [0.965, 0.093, 21.124], [4.612, 9.249, 19.405], [6.346, 9.195, 22.941], [2.16, 2.186, 18.728], [4.36, 2.97, 17.39], [6.343, 3.948, 22.943], [2.69, 4.727, 14.673], [8.096, 3.622, 24.753], [8.095, 8.874, 24.754], [4.593, 5.063, 23.236], [2.309, 2.374, 15.921], [1.025, 7.67, 19.948], [9.803, 1.237, 20.613], [9.844, 9.197, 22.938], [1.102, 1.18, 24.701], [8.094, 10.311, 23.228], [2.887, 0.999, 17.244], [2.625, 1.31, 20.6], [0.927, 3.961, 19.391], [9.847, 1.222, 22.747], [4.596, 1.18, 24.7], [2.842, 3.95, 22.943], [4.451, 2.477, 20.393], [9.692, 5.269, 19.247], [4.596, 10.31, 23.229], [4.628, 0.049, 21.091], [1.092, 3.62, 24.761], [0.996, 2.603, 20.898], [7.188, 1.475, 16.812], [6.345, 6.473, 22.751], [2.844, 7.726, 24.333], [8.069, 5.245, 21.161], [2.844, 2.473, 24.328], [4.795, 4.096, 19.235], [9.845, 2.476, 24.329], [3.344, 7.58, 18.976], [1.789, 8.574, 18.197], [1.09, 8.873, 24.755], [1.094, 5.061, 23.236], [9.872, 6.74, 20.622], [2.784, 10.214, 19.262], [2.847, 1.226, 22.741], [8.076, 0.178, 21.073], [2.903, 6.446, 20.589], [4.59, 3.62, 24.757], [6.51, 6.717, 20.684], [6.082, 10.142, 16.806], [9.848, 3.945, 22.942], [8.087, 1.183, 24.698], [1.066, 5.364, 21.1], [1.101, 6.433, 24.705], [1.093, 10.313, 23.228], [8.178, 7.74, 20.421], [2.849, 6.476, 22.749], [2.843, 9.201, 22.946], [9.844, 6.472, 22.751], [8.096, 6.432, 24.706], [2.842, 4.76, 19.471], [6.343, 1.308, 20.571], [6.343, 1.223, 22.742], [4.596, 8.87, 24.754], [6.345, 7.724, 24.333], [6.339, 4.569, 16.498], [9.807, 0.278, 18.652], [9.845, 7.728, 24.33], [4.698, 5.296, 21.034], [4.122, 9.816, 17.285], [6.342, 2.475, 24.326], [8.096, 5.062, 23.233], [4.595, 6.43, 24.71], [7.335, 6.578, 15.806], [1.256, 4.513, 17.363], [1.217, 8.868, 14.4], [3.993, 9.394, 14.162], [5.985, 2.61, 16.114], [6.09, 0.093, 18.947], [8.015, 9.454, 17.206], [2.516, 6.878, 13.334], [4.132, 5.394, 17.368], [2.753, 4.097, 16.46], [7.624, 2.394, 11.799], [10.299, 8.242, 17.573], [5.75, 9.267, 13.299], [4.633, 7.08, 15.321], [5.822, 8.026, 17.886], [6.739, 7.705, 12.862], [8.098, 2.672, 21.059], [9.614, 2.819, 19.102], [6.505, 9.444, 15.018], [7.785, 4.939, 15.067], [2.275, 7.614, 16.506], [4.898, 7.857, 20.822], [8.367, 5.721, 13.471], [8.14, 3.938, 19.675], [6.515, 5.396, 19.097], [4.717, 9.08, 11.667], [9.142, 4.419, 15.887], [5.586, 6.514, 16.777], [9.702, 9.84, 17.138], [6.6, 2.896, 19.088], [2.856, 8.037, 14.782]]}, "structure_after_r2SCAN": {"cell_angstrom": [10.5, 10.5, 30.0], "elements": "O Si O Si O O O O O O Si O Si O O O O Si O Si O O O Si O O Si O O O O Si Si Si O O Si O Si O O O O O O O Si Si Si O Si O Si Si O Si O O O O Si O Si Si O O O O O O Si O O Hf O O O O O O O Hf O O Hf O O Hf Hf Hf Hf O O O O O Hf O O O O O Hf O Hf Hf Hf O Hf O Hf Hf O O O Hf O Hf Hf O O O O Hf O O O O O O Hf O O Hf O O Hf O O Hf Hf O O O O O Ta O O O O Ta O O Ta O O O O O O Mo O O O Ta O O O Ta Mo O Ta", "tags": "10001100010110110101101110011001111100011100111000100111100001000000010011211212221112221112221121211221212112211211211221221222211222112112221111111111111111111111111111111", "positions_angstrom": [[4.975, 1.233, 15.533], [8.499, 0.38, 6.462], [6.005, 5.307, 8.054], [9.253, 5.872, 6.997], [6.991, 3.373, 14.457], [7.221, 3.684, 9.571], [2.183, 1.842, 8.243], [8.112, 10.235, 7.905], [0.698, 2.908, 6.322], [6.012, 8.974, 9.328], [9.8, 2.844, 7.17], [0.309, 5.99, 10.072], [0.981, 1.952, 9.343], [5.594, 0.103, 7.436], [4.011, 4.98, 12.377], [8.779, 0.139, 10.708], [1.512, 9.627, 7.911], [8.299, 7.159, 12.618], [10.091, 1.973, 8.506], [9.693, 7.158, 9.804], [4.645, 4.185, 10.06], [7.318, 10.379, 5.45], [6.569, 0.946, 9.832], [5.086, 5.27, 11.218], [9.342, 8.119, 13.385], [7.854, 5.862, 6.165], [1.434, 7.113, 6.148], [0.062, 10.146, 12.441], [3.198, 8.39, 9.752], [1.994, 0.681, 5.882], [9.397, 4.352, 7.536], [10.3, 9.356, 13.82], [10.292, 10.099, 10.851], [2.595, 5.37, 13.044], [1.277, 4.85, 12.257], [6.776, 0.144, 12.454], [5.011, 2.874, 6.247], [5.503, 6.865, 5.947], [4.252, 7.87, 5.955], [8.588, 7.027, 11.016], [1.33, 10.316, 16.822], [0.89, 0.64, 10.27], [9.069, 6.907, 8.26], [4.816, 9.271, 5.239], [10.355, 8.643, 10.074], [5.081, 6.732, 10.551], [7.731, 3.849, 11.091], [2.5, 8.381, 8.303], [2.096, 2.129, 6.638], [8.59, 2.023, 6.44], [4.794, 8.316, 10.234], [5.71, 4.23, 5.666], [5.738, 3.947, 8.931], [0.355, 4.602, 10.927], [9.291, 4.268, 11.223], [7.453, 0.909, 11.198], [1.064, 3.357, 10.161], [1.685, 7.072, 7.767], [0.053, 6.23, 6.029], [9.991, 10.393, 6.156], [1.025, 9.971, 6.381], [6.59, 4.854, 11.731], [6.66, 10.376, 8.618], [6.28, 5.552, 6.453], [3.852, 8.416, 7.422], [5.303, 1.534, 5.365], [3.381, 3.003, 6.213], [5.571, 2.79, 7.792], [1.128, 8.597, 5.553], [9.664, 10.19, 15.079], [5.718, 0.02, 5.813], [2.946, 6.941, 5.462], [0.934, 0.167, 20.911], [4.583, 9.322, 19.24], [6.306, 9.281, 22.727], [2.149, 2.243, 18.512], [4.361, 3.014, 17.218], [6.303, 4.034, 22.729], [2.651, 4.874, 14.591], [8.056, 3.708, 24.54], [8.056, 8.959, 24.54], [4.554, 5.148, 23.022], [2.352, 2.433, 15.706], [0.99, 7.734, 19.755], [9.777, 1.302, 20.401], [9.804, 9.282, 22.724], [1.062, 1.266, 24.487], [8.054, 10.397, 23.014], [2.861, 1.048, 17.037], [2.601, 1.375, 20.389], [0.887, 4.029, 19.188], [9.808, 1.307, 22.533], [4.556, 1.266, 24.486], [2.802, 4.035, 22.729], [4.423, 2.564, 20.201], [9.652, 5.336, 19.032], [4.556, 10.396, 23.015], [4.587, 0.145, 20.888], [1.053, 3.706, 24.547], [0.982, 2.673, 20.683], [7.276, 1.51, 16.69], [6.305, 6.558, 22.538], [2.804, 7.812, 24.119], [8.026, 5.333, 20.937], [2.804, 2.559, 24.114], [4.758, 4.181, 19.047], [9.805, 2.561, 24.115], [3.324, 7.653, 18.813], [1.774, 8.631, 18.022], [1.05, 8.959, 24.541], [1.055, 5.146, 23.022], [9.825, 6.807, 20.412], [2.754, 10.269, 19.067], [2.807, 1.312, 22.527], [8.044, 0.27, 20.855], [2.848, 6.509, 20.392], [4.55, 3.706, 24.543], [6.47, 6.818, 20.468], [6.108, 10.216, 16.669], [9.808, 4.031, 22.728], [8.048, 1.269, 24.484], [1.017, 5.435, 20.886], [1.061, 6.518, 24.491], [1.054, 10.398, 23.014], [8.148, 7.819, 20.213], [2.809, 6.562, 22.535], [2.803, 9.286, 22.732], [9.804, 6.558, 22.537], [8.057, 6.518, 24.493], [2.802, 4.829, 19.276], [6.304, 1.399, 20.368], [6.303, 1.308, 22.528], [4.556, 8.955, 24.54], [6.306, 7.81, 24.119], [6.375, 4.622, 16.38], [9.875, 0.317, 18.482], [9.805, 7.814, 24.116], [4.67, 5.388, 20.817], [4.136, 9.888, 17.106], [6.303, 2.56, 24.112], [8.057, 5.148, 23.02], [4.555, 6.515, 24.497], [7.412, 6.622, 15.752], [1.238, 4.545, 17.183], [1.249, 8.897, 14.306], [4.039, 9.483, 14.112], [6.054, 2.656, 16.029], [6.062, 0.168, 18.775], [8.006, 9.482, 17.149], [2.617, 6.975, 13.161], [4.15, 5.452, 17.208], [2.766, 4.145, 16.322], [7.676, 2.389, 11.769], [10.305, 8.265, 17.353], [5.797, 9.257, 13.254], [4.712, 7.138, 15.187], [5.82, 8.063, 17.808], [6.784, 7.687, 12.811], [8.044, 2.768, 20.858], [9.579, 2.878, 18.908], [6.587, 9.402, 14.952], [7.859, 4.971, 15.014], [2.321, 7.633, 16.368], [4.872, 7.958, 20.67], [8.459, 5.724, 13.414], [8.108, 4.013, 19.468], [6.475, 5.491, 18.872], [4.745, 9.065, 11.643], [9.201, 4.44, 15.851], [5.64, 6.564, 16.673], [9.681, 9.864, 16.981], [6.562, 2.978, 18.862], [2.914, 8.089, 14.664]]}, "run_times": ["melt and quench of 2 cells with the learned potential PET-MAD, 64 runs (173 atoms): 2,261 to 5,002 s each on 4 vCPUs (AMD EPYC, Intel Xeon).", "r²SCAN relaxation, 128 runs (173 atoms): 143 to 1,154 s each on 16 vCPUs (AMD EPYC, Intel Xeon).", "HSE06 single point, 4 runs (173 atoms): 465 to 1,065 s each on 16 vCPUs (AMD EPYC, Intel Xeon)."]}